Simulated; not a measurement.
{"formula": "BaSr3Pd", "space_group": "Cmmm", "property": "plasma frequency and Fermi velocity", "method": {"name": "r²SCAN+rVV10", "program": "The DFT code and BoltzTraP2 26.3.1", "known_error": "In our tests on 28 metals, its plasma frequencies missed the measured ones by 13% in the median and were mostly too high, most of all in the magnets Fe and FeSn, at 1.7 and 2.6 times the measured."}, "notes": ["BoltzTraP2 interpolated the bands from 1452 irreducible k-points. The sums over the Fermi surface are at 300 K, without spin–orbit coupling. The plasma frequency is Drude's, unscreened. All electrons are taken to have one mean free path λ, which isn't calculated. Correlations that make electrons heavier are left out."], "structure": {"cell": {"a": 8.622, "b": 12.518, "c": 8.659}, "sites": [["Ba", "4i", 0, 0.2432, 0], ["Sr", "4j", 0, 0.2604, 0.5], ["Sr", "8o", 0.2463, 0, 0.2566], ["Pd", "2a", 0, 0, 0], ["Pd", "2c", 0.5, 0, 0.5]], "relaxed_in": "r²SCAN+rVV10", "starting_structure": "a calculated one from the Alexandria database"}, "values": {"plasma_frequency_eV": 1.65, "rms_fermi_velocity_1e5_m_per_s": 2.56, "resistivity_times_mean_free_path_1e-16_ohm_m2": 53.3, "lowest_plasma_frequency_eV": 1.48, "highest_plasma_frequency_eV": 1.9, "resistivity_times_mean_free_path_along_best_axis_1e-16_ohm_m2": 41.0, "resistivity_times_mean_free_path_along_worst_axis_1e-16_ohm_m2": 64.4}, "ground_state": {"method": "r²SCAN+rVV10", "program": "dft", "energy_above_hull_meV_per_atom": 5, "magnetic_order": "none"}, "notes_on_the_results": {"notes": ["The plasma frequency is 1.90 eV along b, 1.53 along a and 1.48 along c, with a root mean square of 1.65. On their own k-mesh, these sums have 0.74 states per eV and atom at the Fermi level.", "The resistivity times λ is 41.0 × 10⁻¹⁶ Ω m² along b, 61.0 along a and 64.4 along c, with a harmonic mean of 53.3."]}, "run_times": {"this_property": ["r²SCAN+rVV10 single point with band energies, 9 runs (10 atoms, 128 k-points): from 13 s (bands at 39 k-points) to 76 s (bands at 1,452 k-points) on 16 vCPUs, summing to 4.3 min.", "BoltzTraP2, band interpolation and Boltzmann transport, 5 runs (10 atoms): from 2 s (8 bands, 39 irreducible k-points) to 12 s (8 bands, 1,452 irreducible k-points) on 4 vCPUs (Intel Xeon), summing to 24 s.", "Together these used 70 vCPU-minutes."]}}